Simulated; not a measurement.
{"material": "SrSi on ZnO(000-1)", "family": "contacts to zinc oxide and gallium oxide", "design": {"semiconductor": "ZnO", "face": "(000-1)", "contact": "SrSi"}, "name": "SrSi on ZnO(000-1)", "semiconductor": "ZnO", "semiconductor_face": "(000-1)", "contact": "SrSi", "contact_structure": "relaxed from COD 1538529", "contact_space_group": "Cmcm", "spin": "none, so any magnetic order is left out", "terminating_element": null, "segregated_element": null, "method": "Periodic cells of alternating semiconductor and contact, each with two interfaces and its own orientation of the contact, which takes the strain. The learned potential PET-MAD chose each cell's endings and arrangement. Our DFT code then relaxed all but the semiconductor's middle in r²SCAN (PAW, 480 eV). A barrier joins r²SCAN's Fermi level to the bulk's HSE06 band edges through the electrostatic potential in that middle, with spin–orbit coupling in the valence edge. It is the named face's, and the interface energy is the mean of that face's and the opposite one's. The interface energy is against the bulk semiconductor and the strained contact, whose strain energy is the learned potential's, at the chemical potentials given, which are in the middle of any range that is left free, and against the pure element for any added atoms. That with no reservoir has each cell at the potentials that favour it least, of those that the two crystals allow. A relaxation has settled once its forces are under 0.12 eV/Å and the next step promises under 0.03 eV, or once they are under 0.35 eV/Å and two steps have gained under 0.03 eV.", "check_against_measurements": {"summary": "This method failed its comparison with measurements on such contacts. Against published electron barriers of 28 contacts on ZnO and β-Ga₂O₃, it was 0.57 eV off (root mean square), and 0.28 eV too low on average. The difference between two contacts was 0.75 eV off, which is worse than the 0.25 eV of predicting none, as it makes barriers vary with the metal far more than measured ones do. Compounds and interface energies are unchecked. That comparison came before the search was made to favour stoichiometric faces, and a rerun of most of its cases was still worse than predicting none. The calculated gaps of ZnO and β-Ga₂O₃ are only 2.50 and 4.19 eV, against a measured 3.35 (as quoted in Allen's thesis, University of Canterbury, 2008) and 4.88 (as quoted by Mock et al., Physical Review B 96, 245205, 2017), so hole barriers are probably too low. So these values are this method's, and aren't known to be a real contact's.", "properties": {}}, "notes": ["on this polar face the barrier is rough, as the potential's slope in the semiconductor's middle is followed in a straight line to the face", "every interface is clean and at 0 K; the search lets the outer 3 to 4 Å of each crystal mix, which for a reactive metal can take up most or all of the contact, as that may be only 11 Å thick", "the search is short and can miss the lowest arrangement, and the barriers have no image lowering or band bending", "the k-mesh is shifted to leave out the zone's centre, so states at a band's very edge aren't sampled; a negative barrier means that the Fermi level lies in the band, and its size is rough", "VASP supplied the band edges' small steps from the k-mesh to the true extrema, and the spin–orbit shift", "in choosing the cells, any more or less O than a stoichiometric face has was priced at whichever end of the semiconductor's range of chemical potentials favours it least", "the search could add or remove outer atoms, so the element that meets the contact needn't be the one that usually ends this face"], "caution": "Some of these results are doubtful; see the notes after them.", "electron_barrier_eV": -0.38, "hole_barrier_eV": 2.88, "hse06_band_gap_eV": 2.5, "interface_energy_J_per_m2": -3.19, "interface_energy_with_no_reservoir_J_per_m2": -1.02, "values_are": "means over the cells", "cells_without_a_result": 0, "barrier_standard_error_eV": 0.27, "barrier_standard_error_is": "from the 0.27 eV by which such a contact's cells usually scatter", "chemical_potentials_against_the_elements_eV": {"Zn": -1.64, "O": -1.64, "Sr": -0.55, "Si": -0.55}, "cells": [{"contact_face": "(111)", "contact_strains_percent": [3.5, -5.1], "area_angstrom2": 72.7, "formula": "O75Si18Sr21Zn64", "electron_barrier_eV": -0.38, "hole_barrier_eV": 2.88, "interface_energy_J_per_m2": -3.19, "rough_electron_barrier_at_the_opposite_face_eV": 0.29, "depth_of_the_deepest_atom_whose_bonding_differs_from_the_bulks_angstrom": 5.9, "k_mesh": [4, 2, 1], "largest_force_eV_per_angstrom": 0.054, "relaxation_settled": true, "thickest_mixed_layer_angstrom": 5.5, "contact_atoms": 39, "contact_atoms_over_3.6_angstrom_from_the_semiconductors": 11, "structure_from_the_learned_potential": {"lattice_angstrom": [[-3.239, 5.61, 0.0], [-8.097, -8.415, 0.0], [-4.235, 0.08, 37.242]], "species": ["Si", "Sr", "Si", "O", "Sr", "O", "Si", "O", "Si", "O", "Sr", "Sr", "Si", "O", "O", "Si", "Sr", "O", "O", "O", "Sr", "Sr", "Zn", "Zn", "O", "O", "O", "Zn", "O", "O", "O", "O", "O", "Zn", "Zn", "Zn", "Zn", "Zn", "Zn", "Zn", "Zn", "Zn", "Zn", "Zn", "Zn", "Zn", "O", "O", "O", "O", "O", "O", "O", "O", "Zn", "Zn", "Zn", "Zn", "Zn", "Zn", "Zn", "Zn", "O", "O", "O", "O", "O", "O", "O", "O", "Zn", "Zn", "Zn", "Zn", "Zn", "Zn", "Zn", "Zn", "O", "O", "O", "O", "O", "O", "O", "O", "Zn", "Zn", "Zn", "Zn", "Zn", "Zn", "Zn", "Zn", "O", "O", "O", "O", "O", "O", "O", "O", "Zn", "Zn", "Zn", "Zn", "Zn", "Zn", "Zn", "Zn", "O", "O", "O", "O", "O", "O", "O", "O", "Zn", "Zn", "Zn", "Zn", "Zn", "Zn", "Zn", "Zn", "O", "O", "O", "O", "O", "O", "O", "O", "Zn", "Zn", "Zn", "Zn", "Zn", "Zn", "Zn", "Zn", "O", "O", "O", "O", "O", "O", "O", "O", "Sr", "Sr", "Sr", "Sr", "Si", "O", "O", "Si", "Si", "Sr", "Sr", "Si", "Si", "Sr", "Sr", "Si", "Si", "Si", "Sr", "Sr", "Sr", "Sr", "Si", "Si", "Si", "Si", "Sr", "Sr"], "cartesian_positions_angstrom": [[-7.671, -4.148, -15.304], [-8.961, -1.345, -14.41], [-3.6, 0.228, -14.329], [-10.787, -2.948, -14.952], [-3.926, 3.505, -13.884], [-4.868, -2.461, -12.741], [-8.146, -4.539, -13.082], [-9.772, -4.683, -12.565], [-4.179, -1.005, -12.342], [-8.478, -0.759, -12.189], [-6.88, 1.164, -12.234], [-9.721, -6.889, -11.61], [-6.5, -5.68, -11.388], [-5.307, -0.333, -11.332], [-4.835, 2.809, -11.604], [-2.5, -1.661, -10.776], [-6.773, -2.361, -10.911], [-7.453, -6.789, -10.733], [-5.753, -4.58, -10.415], [-1.492, -0.453, -10.263], [-10.369, -3.607, -10.371], [-4.557, 1.231, -9.648], [-3.328, -2.051, -8.45], [-5.11, -4.707, -8.44], [-2.379, 2.296, -9.439], [-8.351, -3.15, -9.139], [-6.574, -0.028, -8.172], [-1.598, 0.69, -8.416], [-11.277, -2.954, -7.702], [-5.042, -2.831, -7.685], [-3.34, -0.127, -7.616], [-4.847, 2.595, -7.486], [-6.62, -5.66, -7.588], [-8.365, -4.767, -7.917], [-9.441, -2.012, -7.749], [-6.892, -1.969, -7.647], [-2.907, 3.319, -7.717], [-5.145, 0.634, -7.059], [-8.134, -2.765, -5.672], [-6.628, -0.088, -5.132], [-4.822, 2.88, -5.49], [-6.545, -5.582, -5.568], [-4.828, -2.812, -5.68], [-3.059, -0.062, -5.581], [-9.634, -5.553, -5.738], [0.028, 0.011, -5.612], [-9.75, -1.827, -4.905], [-4.912, -4.636, -4.949], [-3.247, -1.894, -4.938], [-8.101, -4.605, -4.903], [-6.419, -1.932, -4.889], [-4.866, 0.867, -5.041], [-3.207, 3.763, -4.919], [-1.571, 0.983, -4.964], [-9.716, -1.87, -2.929], [-4.858, -4.675, -2.929], [-3.239, -1.87, -2.929], [-8.097, -4.675, -2.929], [-6.478, -1.87, -2.929], [-4.858, 0.935, -2.929], [-3.239, 3.74, -2.929], [-1.619, 0.935, -2.929], [-8.097, -2.805, -2.296], [-6.478, 0.0, -2.296], [-4.858, 2.805, -2.296], [-6.478, -5.61, -2.296], [-4.858, -2.805, -2.296], [-3.239, 0.0, -2.296], [-9.716, -5.61, -2.296], [0.0, 0.0, -2.296], [-8.097, -2.805, -0.316], [-6.478, 0.0, -0.316], [-4.858, 2.805, -0.316], [-6.478, -5.61, -0.316], [-4.858, -2.805, -0.316], [-3.239, 0.0, -0.316], [-9.716, -5.61, -0.316], [0.0, 0.0, -0.316], [-9.716, -1.87, 0.316], [-4.858, -4.675, 0.316], [-3.239, -1.87, 0.316], [-8.097, -4.675, 0.316], [-6.478, -1.87, 0.316], [-4.858, 0.935, 0.316], [-3.239, 3.74, 0.316], [-1.619, 0.935, 0.316], [-9.716, -1.87, 2.296], [-4.858, -4.675, 2.296], [-3.239, -1.87, 2.296], [-8.097, -4.675, 2.296], [-6.478, -1.87, 2.296], [-4.858, 0.935, 2.296], [-3.239, 3.74, 2.296], [-1.619, 0.935, 2.296], [-8.097, -2.805, 2.929], [-6.478, 0.0, 2.929], [-4.858, 2.805, 2.929], [-6.478, -5.61, 2.929], [-4.858, -2.805, 2.929], [-3.239, 0.0, 2.929], [-9.716, -5.61, 2.929], [0.0, 0.0, 2.929], [-8.102, -2.818, 4.899], [-6.484, -0.017, 4.894], [-4.853, 2.803, 4.897], [-6.485, -5.61, 4.89], [-4.856, -2.801, 4.893], [-3.23, 0.002, 4.893], [-9.71, -5.614, 4.888], [-0.004, 0.001, 4.894], [-9.719, -1.868, 5.548], [-4.864, -4.676, 5.531], [-3.234, -1.867, 5.536], [-8.1, -4.687, 5.578], [-6.484, -1.884, 5.552], [-4.861, 0.926, 5.52], [-3.224, 3.741, 5.543], [-1.614, 0.942, 5.568], [-9.722, -1.855, 7.496], [-8.112, -4.711, 7.534], [-3.195, 3.735, 7.492], [-6.493, -1.916, 7.513], [-4.867, -4.664, 7.478], [-4.874, 0.909, 7.47], [-1.616, 0.959, 7.523], [-3.222, -1.863, 7.493], [-8.136, -2.836, 8.168], [-6.504, -0.021, 8.121], [-8.097, -8.416, 8.17], [-6.465, -5.603, 8.21], [-4.826, 2.792, 8.08], [-1.621, 2.801, 8.299], [-3.234, 0.015, 8.149], [-4.84, -2.807, 8.154], [-8.232, -2.838, 10.099], [-11.305, -2.853, 10.09], [-6.372, -5.594, 10.141], [-6.53, -0.1, 10.05], [-4.766, 2.752, 10.007], [-1.673, 2.83, 10.267], [-3.292, 0.052, 10.088], [-4.757, -2.737, 10.105], [-6.532, -1.959, 10.665], [-8.049, -4.722, 11.04], [-9.753, -1.85, 10.87], [-4.923, 0.916, 10.719], [-1.571, 0.913, 11.014], [-3.286, 3.763, 10.95], [-4.825, -4.608, 11.01], [-3.104, -1.854, 10.683], [-7.948, -6.652, 12.631], [-6.533, -3.357, 12.528], [-1.852, -0.993, 12.512], [-6.177, 1.21, 12.716], [-4.673, -1.445, 13.798], [-8.236, -5.673, 14.943], [-0.7, 0.205, 14.605], [-8.383, -7.101, 15.847], [-4.492, -3.104, 15.46], [-3.106, -0.054, 15.894], [-7.093, -4.373, 16.704], [-9.377, -2.032, 16.896], [-5.41, 2.407, 16.194], [-6.822, -0.501, 15.864], [-10.52, -4.5, 15.178], [-9.953, -6.274, 17.56], [-9.109, -3.396, 18.978], [-5.324, 0.922, 18.229], [-4.326, -2.285, 18.576], [-7.911, -6.735, 19.45], [-3.925, 3.823, 18.81], [-7.796, -0.454, 19.699], [-6.859, -3.677, 19.864], [-3.038, 0.669, 19.04], [-6.866, -5.049, 21.929], [-2.861, -0.884, 21.05], [-5.23, 1.561, 21.478], [-9.116, -2.684, 22.115]]}, "structure_relaxed_in_r2scan": {"lattice_angstrom": [[-3.239, 5.61, 0.0], [-8.097, -8.415, 0.0], [-4.357, 0.486, 37.345]], "species": ["Si", "Sr", "Si", "O", "Sr", "O", "Si", "O", "Si", "O", "Sr", "Sr", "Si", "O", "O", "Si", "Sr", "O", "O", "O", "Sr", "Sr", "Zn", "Zn", "O", "O", "O", "Zn", "O", "O", "O", "O", "O", "Zn", "Zn", "Zn", "Zn", "Zn", "Zn", "Zn", "Zn", "Zn", "Zn", "Zn", "Zn", "Zn", "O", "O", "O", "O", "O", "O", "O", "O", "Zn", "Zn", "Zn", "Zn", "Zn", "Zn", "Zn", "Zn", "O", "O", "O", "O", "O", "O", "O", "O", "Zn", "Zn", "Zn", "Zn", "Zn", "Zn", "Zn", "Zn", "O", "O", "O", "O", "O", "O", "O", "O", "Zn", "Zn", "Zn", "Zn", "Zn", "Zn", "Zn", "Zn", "O", "O", "O", "O", "O", "O", "O", "O", "Zn", "Zn", "Zn", "Zn", "Zn", "Zn", "Zn", "Zn", "O", "O", "O", "O", "O", "O", "O", "O", "Zn", "Zn", "Zn", "Zn", "Zn", "Zn", "Zn", "Zn", "O", "O", "O", "O", "O", "O", "O", "O", "Zn", "Zn", "Zn", "Zn", "Zn", "Zn", "Zn", "Zn", "O", "O", "O", "O", "O", "O", "O", "O", "Sr", "Sr", "Sr", "Sr", "Si", "O", "O", "Si", "Si", "Sr", "Sr", "Si", "Si", "Sr", "Sr", "Si", "Si", "Si", "Sr", "Sr", "Sr", "Sr", "Si", "Si", "Si", "Si", "Sr", "Sr"], "cartesian_positions_angstrom": [[-7.682, -4.225, -15.425], [-9.073, -1.606, -14.221], [-3.445, 0.078, -14.428], [-10.816, -3.128, -15.132], [-3.974, 3.419, -13.941], [-4.846, -2.524, -12.7], [-8.218, -4.474, -13.119], [-9.847, -4.616, -12.644], [-4.099, -1.082, -12.404], [-8.593, -0.616, -12.178], [-7.074, 1.183, -11.59], [-9.866, -6.815, -11.637], [-6.715, -5.614, -11.468], [-5.15, -0.228, -11.509], [-4.551, 2.915, -11.465], [-2.422, -1.678, -10.756], [-6.932, -2.164, -10.794], [-7.591, -6.815, -10.858], [-6.125, -4.465, -10.461], [-1.663, -0.322, -10.208], [-10.551, -3.622, -10.394], [-4.448, 1.09, -9.598], [-3.266, -2.101, -8.375], [-5.238, -4.665, -8.576], [-2.34, 2.352, -9.361], [-8.565, -3.206, -9.228], [-6.954, -0.119, -9.284], [-1.56, 0.745, -8.359], [-11.268, -2.948, -7.691], [-5.033, -2.816, -7.724], [-3.254, -0.135, -7.586], [-4.828, 2.564, -7.477], [-6.66, -5.644, -7.602], [-8.363, -4.682, -7.941], [-9.311, -2.003, -7.819], [-6.594, -1.297, -7.676], [-2.909, 3.335, -7.678], [-5.075, 0.617, -6.945], [-8.074, -2.728, -5.73], [-6.661, -0.157, -5.456], [-4.816, 2.859, -5.447], [-6.525, -5.578, -5.586], [-4.87, -2.84, -5.7], [-3.033, -0.065, -5.521], [-9.627, -5.542, -5.697], [0.077, 0.027, -5.64], [-9.712, -1.822, -4.897], [-4.889, -4.666, -4.909], [-3.256, -1.914, -4.933], [-8.084, -4.583, -4.907], [-6.439, -1.985, -4.833], [-4.71, 0.935, -4.903], [-3.204, 3.792, -4.9], [-1.521, 0.989, -4.943], [-9.716, -1.87, -2.929], [-4.858, -4.675, -2.929], [-3.239, -1.87, -2.929], [-8.097, -4.675, -2.929], [-6.478, -1.87, -2.929], [-4.858, 0.935, -2.929], [-3.239, 3.74, -2.929], [-1.619, 0.935, -2.929], [-8.097, -2.805, -2.296], [-6.478, 0.0, -2.296], [-4.858, 2.805, -2.296], [-6.478, -5.61, -2.296], [-4.858, -2.805, -2.296], [-3.239, 0.0, -2.296], [-9.716, -5.61, -2.296], [0.0, 0.0, -2.296], [-8.097, -2.805, -0.316], [-6.478, 0.0, -0.316], [-4.858, 2.805, -0.316], [-6.478, -5.61, -0.316], [-4.858, -2.805, -0.316], [-3.239, 0.0, -0.316], [-9.716, -5.61, -0.316], [0.0, 0.0, -0.316], [-9.716, -1.87, 0.316], [-4.858, -4.675, 0.316], [-3.239, -1.87, 0.316], [-8.097, -4.675, 0.316], [-6.478, -1.87, 0.316], [-4.858, 0.935, 0.316], [-3.239, 3.74, 0.316], [-1.619, 0.935, 0.316], [-9.716, -1.87, 2.296], [-4.858, -4.675, 2.296], [-3.239, -1.87, 2.296], [-8.097, -4.675, 2.296], [-6.478, -1.87, 2.296], [-4.858, 0.935, 2.296], [-3.239, 3.74, 2.296], [-1.619, 0.935, 2.296], [-8.097, -2.805, 2.929], [-6.478, 0.0, 2.929], [-4.858, 2.805, 2.929], [-6.478, -5.61, 2.929], [-4.858, -2.805, 2.929], [-3.239, 0.0, 2.929], [-9.716, -5.61, 2.929], [0.0, 0.0, 2.929], [-8.097, -2.825, 4.905], [-6.481, -0.025, 4.899], [-4.853, 2.795, 4.905], [-6.478, -5.616, 4.895], [-4.852, -2.806, 4.899], [-3.229, -0.005, 4.899], [-9.708, -5.622, 4.89], [-0.001, -0.005, 4.902], [-9.714, -1.875, 5.538], [-4.858, -4.682, 5.525], [-3.232, -1.872, 5.537], [-8.097, -4.696, 5.566], [-6.48, -1.892, 5.552], [-4.86, 0.917, 5.519], [-3.221, 3.732, 5.534], [-1.614, 0.935, 5.561], [-9.712, -1.871, 7.499], [-8.108, -4.733, 7.534], [-3.185, 3.714, 7.496], [-6.481, -1.93, 7.527], [-4.852, -4.674, 7.483], [-4.87, 0.89, 7.484], [-1.62, 0.948, 7.53], [-3.218, -1.869, 7.509], [-8.127, -2.858, 8.139], [-6.5, -0.038, 8.121], [-8.094, -8.431, 8.135], [-6.455, -5.617, 8.187], [-4.821, 2.777, 8.057], [-1.612, 2.785, 8.292], [-3.231, 0.004, 8.157], [-4.83, -2.823, 8.152], [-8.205, -2.887, 10.087], [-11.308, -2.872, 10.066], [-6.358, -5.607, 10.129], [-6.531, -0.123, 10.07], [-4.776, 2.734, 9.996], [-1.66, 2.804, 10.294], [-3.291, 0.034, 10.117], [-4.758, -2.761, 10.127], [-6.526, -1.993, 10.647], [-8.027, -4.754, 11.013], [-9.734, -1.883, 10.801], [-4.932, 0.904, 10.702], [-1.551, 0.889, 10.993], [-3.289, 3.739, 10.897], [-4.818, -4.632, 10.984], [-3.104, -1.872, 10.672], [-7.853, -6.712, 12.628], [-6.566, -3.37, 12.577], [-1.811, -1.022, 12.517], [-6.177, 1.199, 12.747], [-4.681, -1.434, 13.774], [-8.152, -5.792, 14.93], [-0.593, 0.107, 14.529], [-8.263, -7.248, 15.799], [-4.539, -3.121, 15.447], [-3.116, -0.083, 15.888], [-7.171, -4.448, 16.823], [-9.356, -2.146, 16.826], [-5.435, 2.428, 16.172], [-6.867, -0.556, 15.867], [-10.443, -4.661, 15.097], [-9.73, -6.454, 17.476], [-9.096, -3.044, 19.154], [-5.335, 0.99, 18.197], [-4.333, -2.164, 18.581], [-8.318, -6.422, 20.035], [-3.718, 3.988, 18.612], [-7.842, -0.238, 19.768], [-6.865, -3.453, 19.986], [-3.047, 0.814, 19.001], [-6.839, -4.664, 22.132], [-2.922, -0.636, 21.025], [-5.282, 1.85, 21.407], [-9.195, -2.496, 22.346]]}}], "notes_on_the_results": {"notes": ["in cell 1 one or more of the contact's atoms have at least four O neighbours, as in their oxide, which the mixed layer's thickness can miss; the barrier is that of this reacted interface", "in cell 1 the two interfaces together hold much more O than the semiconductor's formula gives, as the search could add and remove atoms; a real contact with less O to draw on could have another barrier", "at electron barriers under 0.37 eV the Fermi level is inside r²SCAN's own conduction band, whose electrons may hold the barrier up", "in its cell the two crystals have mixed, so the interface isn't abrupt: the barrier there is that of the mixed layer found, and not of the contact's own crystal and face, and the interface energy includes the heat of that reaction, as far as this thin cell and short search let it go", "the search could add or remove atoms at the chemical potentials given, as if from a reservoir, and the interface energy includes what that gained; had the two crystals been their only source, with pure elements left over, the same cells would give −1.02 J/m², or less if those elements reacted in turn", "in cell 1 the thin contact has sheared, changed its structure or lost its order, as most atoms in its middle have left its crystal's sites, and the interface energy includes what that gained"]}, "run_times": ["structure search with the learned potential PET-MAD (178 atoms): 894 s on 16 vCPUs (AMD EPYC).", "r²SCAN relaxation in our DFT code (178 atoms): 702 s on 16 vCPUs (Intel Xeon).", "r²SCAN single point in our DFT code (178 atoms): 532 s on 16 vCPUs (AMD EPYC)."]}